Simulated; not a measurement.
{"formula": "As2O3", "space_group": "P2_1", "property": "Pockels effect", "method": {"name": "r²SCAN perturbation theory for χ⁽²⁾, the Raman tensors and the Born charges, and r²SCAN+rVV10 finite displacements for the vibrations at Γ, in a clamped cell at 0 K and at low optical frequency", "program": "The DFT code, with our own scripts for combining those by Veithen, Gonze and Ghosez's formula", "known_error": "In our tests on ten bulk crystals with gaps over 1.5 eV in r²SCAN, a main entry was typically 16% from the measured one and 0.6 to 1.3 times it, but three or four times off against films of AlN and GaN, and other entries were rougher."}, "notes": ["r is in Voigt's notation, with x along a, y along b and z normal to both. Symmetry gives the entries that aren't listed, and all change sign in the inverted crystal.", "Each largest value is over all polarisations of the light and directions of the field. The field's sense, which isn't given, is the one that makes r positive, and its parts' signs follow that.", "A field E changes the refractive index n by −n³rE/2.", "The electrons' and the ions' parts are given for the six largest entries only.", "The remaining notes are on the crystal's structure and ground state.", "The gap in r²SCAN+rVV10 is typically 20 to 30% too narrow, by our tests."], "caution": "The crystal's structure or ground state is in some doubt; see the notes after the results.", "values": {"largest_r_pm_per_V": 0.97, "largest_n3r_pm_per_V": 7.32, "largest_n3r_over_the_permittivity_along_the_field_pm_per_V": 0.93, "of_the_largest_r": {"light_polarised": "along b", "field": "along b", "electrons_part_pm_per_V": 0.22, "ions_part_pm_per_V": 0.75, "clamped_permittivity_along_the_field": 7.89, "vibrations_that_give_most": [{"frequency_cm-1": 478, "part_pm_per_V": 0.91, "kinetic_energy": "71% on O and 29% on As"}]}, "r_pm_per_V": {"r22": 0.97, "r12": -0.54, "r32": -0.53, "r61": -0.27, "r52": -0.21, "r63": -0.04, "r43": -0.01, "r41": 0.0}, "electrons_parts_pm_per_V": {"r22": 0.22, "r12": 0.03, "r32": -0.04, "r61": 0.02, "r52": 0.09, "r63": 0.08}, "ions_parts_pm_per_V": {"r22": 0.75, "r12": -0.56, "r32": -0.49, "r61": -0.3, "r52": -0.3, "r63": -0.11}, "refractive_indices_for_light_polarised": {"at θ = 11° from z and φ = 0° from x": 1.811, "along b": 1.961, "at θ = 79° from z and φ = 180° from x": 1.998}}, "measured": ["Measured on As2O3 (cubic, Fd-3m): refractive index 1.7537 (single crystal, at 589 nm, 298 K).", "Measured on As2O3 (claudetite): refractive index 1.92 (at 589 nm, anisotropic crystal).", "Measured on As2O3 (cubic (arsenolite), Fd-3m): refractive index 1.755 (single crystal, at 589 nm)."], "structure": {"cell": {"a": 8.213, "b": 4.505, "c": 8.839, "beta": 102.72}, "sites": [["As", "2a", 0.0805, -0.0198, 0.1238], ["As", "2a", 0.1321, 0.4247, 0.5623], ["As", "2a", 0.368, 1.116, 0.9393], ["As", "2a", 0.4197, 0.5, 0.376], ["O", "2a", 0.0462, 0.7974, 0.9373], ["O", "2a", 0.0733, 0.8062, 0.5356], ["O", "2a", 0.2182, 0.3738, 0.3923], ["O", "2a", 0.2785, 0.1236, 0.1088], ["O", "2a", 0.4601, 0.6737, 0.5658], ["O", "2a", 0.4296, 0.4973, 0.9553]], "relaxed_in": "r²SCAN+rVV10", "starting_structure": "a calculated one from the Materials Project"}, "ground_state": {"method": "r²SCAN+rVV10", "program": "dft", "energy_above_hull_meV_per_atom": 11, "magnetic_order": "none"}, "notes_on_the_results": {"notes": ["The electrons' response keeps r²SCAN's own gap, which is about 3.6 eV on its k-mesh, though a mesh can miss the band edges. The cell is clamped, as above its acoustic resonances, so the part that a piezoelectric strain adds is left out.", "An assumed error of 0.06 eV/Å² in the force constants could change the largest r by about 0.10 pm/V.", "The product n³r is largest for about the same light and field as r.", "The ratio of n³r to the clamped permittivity along the field is largest for about the same light and field as r.", "The remaining notes are on the crystal's structure and ground state.", "The crystal's relaxation moved far from the starting structure.", "The crystal lies 11 meV per atom above another structure of this formula, a measured one (COD 9009693) in space group P2_1/c."]}, "run_times": {"this_property": ["r²SCAN DFPT Raman tensors and χ⁽²⁾ with their ground state (20 atoms, 16 k-points, 45-point k-mesh for the density and further k-points of its own for the field's response): 2.2 min on 16 vCPUs (AMD EPYC).", "r²SCAN+rVV10 finite-difference Γ-point phonons with their ground state (20 atoms, 32 k-points): 2.4 min on 16 vCPUs (AMD EPYC).", "r²SCAN DFPT permittivity and Born charges with their ground state (20 atoms, 32 k-points, further k-points of its own for the field's response): 34 s on 4 vCPUs (Intel Xeon 6975P-C).", "Together these used 75 vCPU-minutes."]}}